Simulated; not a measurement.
{"formula": "Cu3AsO4", "space_group": "I-42m", "property": "electric field gradients and quadrupole couplings", "method": {"name": "r²SCAN", "program": "dft", "known_error": "In our tests on 74 crystals, 83 quadrupole couplings of various elements lay typically 10% from the measured ones, and within 25% four times in five, though small ones can be far off."}, "notes": ["The gradients are for atoms at rest. Vzz is the tensor's principal value of largest size. A coupling is the size of eQVzz/h, for the isotope's tabulated quadrupole moment Q (Stone, IAEA, INDC(NDS)-0833, 2021). A site's number counts its element's sites in the structure's order.", "The remaining notes are on the crystal's structure and ground state.", "r²SCAN binds monovalent Cu in oxides too weakly against divalent Cu and the metal, by about 0.1 eV for each Cu atom in our test against measurement. So it makes Cu₂O unstable against CuO and Cu, though the real one is stable.", "r²SCAN puts Cu's and Ag's filled d levels too high, so such a compound's gap is typically 0.8 to 1.5 eV too narrow, and can close."], "caution": "Some of these results are doubtful; see the notes after them.", "values": {"sites": {"Cu1": {"Vzz_1e21_V_per_m2": 5.21, "asymmetry": 0.0, "Vzz_axis": "along c", "isotope": "63Cu", "quadrupole_coupling_size_MHz": 27.7, "highest_NQR_line_MHz": 13.9}, "Cu2": {"Vzz_1e21_V_per_m2": -1.65, "asymmetry": 0.0, "Vzz_axis": "along c", "isotope": "63Cu", "quadrupole_coupling_size_MHz": 8.79, "highest_NQR_line_MHz": 4.4}, "As": {"Vzz_1e21_V_per_m2": -0.08, "asymmetry": 0.0, "isotope": "75As", "quadrupole_coupling_size_MHz": 0.624, "highest_NQR_line_MHz": 0.312}, "O": {"Vzz_1e21_V_per_m2": 11.8, "asymmetry": 0.03, "isotope": "17O", "quadrupole_coupling_size_MHz": 7.3, "highest_NQR_line_MHz": 2.19}}}, "structure": {"cell": {"a": 4.576, "c": 9.147}, "sites": [["Cu", "2a", 0, 0, 0], ["Cu", "4d", 0, 0.5, 0.25], ["As", "2b", 0, 0, 0.5], ["O", "8i", 0.2169, 0.2169, 0.3911]], "relaxed_in": "r²SCAN", "starting_structure": "a calculated one from the Open Quantum Materials Database"}, "ground_state": {"method": "r²SCAN", "program": "dft", "energy_above_hull_meV_per_atom": 157, "magnetic_order": "none"}, "notes_on_the_results": {"notes": ["By Löwdin's projections, Cu1's d orbitals hold 9.82 electrons, and dxy + dx²−y² − (dxz + dyz)/2 − dz² is 0.00, with z along the axis of Vzz; Cu2's d orbitals hold 9.84 electrons, and dxy + dx²−y² − (dxz + dyz)/2 − dz² is +0.01, with z along the axis of Vzz. These counts move charge from anions to cations, so they compare only between sites with like neighbours, and to about 0.03 electron. A positive imbalance makes Vzz more positive, but uneven p orbitals, which aren't counted, often outweigh it.", "At As and O, a coarser mesh of k-points may change the gradient by up to a quarter, or by 0.04 × 10²¹ V/m² where it is small."]}, "run_times": {"this_property": ["r²SCAN single point with electric field gradients (8 atoms, 3,888 k-points): 15 s on 16 vCPUs (AMD EPYC).", "r²SCAN single point with electric field gradients (8 atoms, 2,025 k-points): 25 s on 4 vCPUs (AMD EPYC).", "r²SCAN single point (8 atoms, 972 k-points): 23 s on 4 vCPUs (AMD EPYC).", "Together these used 7.2 vCPU-minutes."]}}